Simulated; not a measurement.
{"material": "amorphous Si₅₄B₄₀Li₆ oxide", "family": "silicate glasses and oxynitrides", "design": {"base": "Si", "second": "Li", "second_percent": 6, "third": "B", "third_percent": 40, "fourth": null, "fourth_percent": 0, "nitrogen": 0}, "nominal_atomic_percent": {"B": 14.76, "Li": 2.21, "O": 63.1, "Si": 19.93}, "method": "One cell of this glass, which learned potentials quenched from the melt and DFT then relaxed. One cell's values scatter about the glass's. Springs kept the hot anions from pairing. So fast a quench leaves more disorder than a real glass has, and the composition may really crystallise or unmix. VASP then calculated the cells in r²SCAN+rVV10 at one k-point, without spin. A cell counts as relaxed if no force is over 0.15 eV/Å. A learned potential proposes how the ions follow a strain or a field, and directions in which it slides are pinned. That can leave one cell's modulus a fifth too high. The moduli are Voigt's averages, an upper bound. Neighbours are counted within 1.32 times the cation's usual distance to its three nearest anions, and their means are over the cations. The mean bond length averages each kind of bond's median. The formation energy is from the elements' crystals and molecules, whose runs had their own cutoff and k-meshes, with no correction. The electrons' responses are plain r²SCAN's. The spectrum is of independent electrons on a finer mesh, with the empty bands raised by HSE06's shift. Tauc's line is fitted where α is 30,000 to 200,000 per cm, and no gap is given where it ends well below the cells' lowest transitions. The index is at 633 nm, from ε∞ in a finite field, with that spectrum's dispersion.", "check_against_measurements": {"summary": "Against measurements on dense films and bulk glasses of oxides and oxynitrides, this method's mean error, and its root-mean-square error in a change, were: density 1% low and 5% (45 cases); Young's modulus 18% low and 21% (29 cases); index 1% high and 3% (34 cases); dielectric constant κ 3% low and 37% (76 cases); Tauc gap 13% low and 23% (31 cases, and 1 with no value). Over amorphous materials of all sorts, they were 1% high and 2% for 50 bond lengths, and 1% high and 13% for 53 coordination numbers. No formation energy or thermal conductivity was compared.", "properties": {"density": {"bar": "met", "least_change_taken_as_resolved": "12%"}, "Young's modulus": {"bar": "missed, with an error in a change of 21% (23% among films), against a bar of 11% and 64% for predicting no change", "least_change_taken_as_resolved": "26%"}, "refractive index": {"bar": "missed, with an error in a change of 4.1% among films, against a bar of 3.5% and 19% for predicting no change", "least_change_taken_as_resolved": "7%"}, "dielectric constant κ": {"bar": "missed, with an error in a change of 37% (45% among films), against a bar of 15% and 90% for predicting no change", "least_change_taken_as_resolved": "57%"}, "Tauc gap": {"bar": "missed, with an error in a change of 23%, against a bar of 9% and 39% for predicting no change", "least_change_taken_as_resolved": "26%"}, "mean bond length": {"bar": "missed, with an error in a change of 2.7% among films, against a bar of 2% and 22% for predicting no change", "least_change_taken_as_resolved": "4%"}, "mean coordination number": {"bar": "missed, with an error in a change of 13% (15% among films), against a bar of 10% and 69% for predicting no change", "least_change_taken_as_resolved": "17%"}}}, "atoms_in_the_cell": {"B": 16, "Li": 2, "O": 65, "Si": 20}, "density_g_per_cm3": 2.142, "youngs_modulus_gpa": 33.36, "mean_coordination": 3.605, "mean_bond_length_angstrom": 1.562, "formation_energy_ev_per_atom": -2.768, "bulk_modulus_gpa": 23.306, "shear_modulus_gpa": 13.223, "failures": [], "structure_from_the_learned_potential": {"cubic_cell_side_angstrom": 11.115, "positions_angstrom": {"B": [[8.001, 5.181, 10.072], [6.684, 6.449, 6.923], [6.843, 0.298, 0.958], [11.038, 9.15, 0.623], [1.661, 10.578, 8.375], [8.044, 2.659, 4.687], [2.955, 8.935, 7.589], [5.518, 1.77, 9.12], [8.215, 4.24, 2.699], [2.741, 0.896, 1.448], [3.487, 3.552, 5.159], [7.246, 9.883, 7.432], [2.394, 7.479, 5.804], [3.143, 4.072, 7.615], [1.556, 5.714, 0.551], [6.681, 10.605, 9.725]], "Li": [[8.089, 8.15, 10.217], [3.294, 1.131, 6.673]], "O": [[5.968, 9.421, 6.851], [8.404, 6.405, 10.2], [9.272, 2.074, 4.643], [10.059, 7.424, 5.718], [5.804, 2.306, 7.895], [10.436, 9.9, 1.569], [3.685, 8.049, 8.285], [5.169, 3.843, 1.252], [8.328, 9.182, 6.798], [3.139, 8.867, 2.594], [10.124, 10.803, 3.938], [3.037, 2.623, 4.263], [7.09, 10.543, 11.046], [4.164, 6.145, 9.927], [6.137, 6.094, 5.711], [2.737, 6.16, 1.072], [3.77, 8.392, 0.153], [8.48, 8.938, 3.1], [7.474, 0.046, 2.139], [3.433, 1.993, 1.056], [4.775, 7.019, 3.635], [4.393, 9.5, 4.708], [5.12, 0.656, 5.993], [0.477, 5.455, 1.335], [5.842, 9.115, 2.531], [1.229, 8.772, 0.697], [1.486, 6.869, 5.019], [7.428, 0.226, 7.184], [1.043, 0.663, 8.17], [10.293, 0.311, 6.406], [10.077, 7.977, 8.233], [2.103, 8.57, 6.572], [7.129, 2.411, 5.667], [9.837, 2.137, 8.197], [8.03, 6.567, 7.052], [5.777, 0.448, 9.354], [7.205, 9.657, 8.915], [0.713, 1.55, 4.748], [3.671, 7.032, 5.871], [5.401, 6.454, 1.025], [8.634, 4.127, 9.363], [4.122, 4.658, 4.726], [11.015, 8.291, 3.488], [2.387, 3.634, 8.658], [9.499, 4.039, 2.257], [6.831, 10.445, 4.544], [6.024, 1.37, 0.913], [0.09, 3.255, 10.151], [9.898, 10.651, 8.869], [2.916, 10.82, 0.795], [1.878, 1.008, 2.501], [0.888, 3.483, 2.956], [10.695, 5.667, 3.825], [3.25, 3.227, 6.503], [3.712, 5.29, 7.579], [7.392, 5.124, 2.073], [7.673, 3.582, 3.764], [1.482, 5.546, 10.302], [6.823, 4.678, 10.641], [5.901, 6.632, 8.025], [11.069, 4.598, 8.196], [1.065, 9.496, 8.97], [4.868, 2.556, 10.015], [10.278, 8.78, 10.658], [2.922, 10.329, 7.878]], "Si": [[6.226, 5.053, 0.96], [4.889, 2.442, 0.518], [10.953, 4.657, 2.585], [2.732, 9.233, 1.069], [4.34, 6.56, 8.396], [1.622, 2.201, 3.582], [5.566, 10.237, 5.543], [10.014, 9.476, 3.064], [6.456, 1.394, 6.709], [10.502, 0.709, 7.937], [10.038, 3.543, 8.978], [9.082, 7.793, 6.946], [4.019, 6.787, 0.269], [10.582, 9.196, 9.128], [4.537, 8.594, 3.352], [11.062, 7.062, 4.538], [10.346, 0.914, 4.93], [4.695, 6.144, 4.991], [1.085, 4.306, 9.363], [7.17, 9.885, 3.076]]}}, "structure_relaxed_by_dft": {"cubic_cell_side_angstrom": 11.151, "positions_angstrom": {"B": [[8.037, 5.206, 10.102], [6.694, 6.488, 6.959], [6.871, 0.312, 0.965], [11.086, 9.171, 0.624], [1.668, 10.617, 8.386], [8.061, 2.657, 4.701], [2.969, 8.971, 7.604], [5.532, 1.76, 9.153], [8.233, 4.255, 2.711], [2.763, 0.897, 1.462], [3.493, 3.574, 5.177], [7.274, 9.916, 7.461], [2.399, 7.512, 5.812], [3.153, 4.1, 7.639], [1.554, 5.738, 0.56], [6.713, 10.639, 9.764]], "Li": [[8.094, 8.164, 10.19], [3.329, 1.117, 6.753]], "O": [[5.992, 9.452, 6.876], [8.447, 6.43, 10.199], [9.275, 2.043, 4.642], [10.078, 7.432, 5.741], [5.821, 2.29, 7.921], [10.463, 9.898, 1.577], [3.681, 8.077, 8.309], [5.177, 3.86, 1.229], [8.355, 9.217, 6.817], [3.162, 8.876, 2.609], [10.164, 10.823, 3.949], [3.011, 2.665, 4.278], [7.131, 10.593, 11.085], [4.168, 6.175, 9.963], [6.147, 6.127, 5.746], [2.741, 6.19, 1.071], [3.788, 8.418, 0.164], [8.503, 8.969, 3.112], [7.485, 0.051, 2.158], [3.458, 1.987, 1.055], [4.817, 7.042, 3.65], [4.425, 9.516, 4.728], [5.149, 0.647, 6.007], [0.477, 5.488, 1.351], [5.859, 9.158, 2.539], [1.246, 8.811, 0.712], [1.473, 6.894, 5.054], [7.454, 0.227, 7.216], [1.048, 0.668, 8.19], [10.334, 0.322, 6.421], [10.107, 8.019, 8.251], [2.121, 8.611, 6.579], [7.151, 2.414, 5.69], [9.883, 2.143, 8.231], [8.042, 6.614, 7.09], [5.802, 0.44, 9.393], [7.234, 9.688, 8.947], [0.69, 1.565, 4.741], [3.674, 7.056, 5.863], [5.409, 6.467, 1.029], [8.675, 4.117, 9.432], [4.149, 4.674, 4.748], [11.036, 8.305, 3.512], [2.391, 3.661, 8.682], [9.523, 4.078, 2.271], [6.86, 10.464, 4.562], [6.061, 1.393, 0.91], [0.105, 3.256, 10.189], [9.945, 10.685, 8.888], [2.942, 10.846, 0.828], [1.893, 1.027, 2.509], [0.872, 3.493, 2.947], [10.736, 5.679, 3.846], [3.265, 3.25, 6.527], [3.717, 5.324, 7.609], [7.398, 5.123, 2.073], [7.699, 3.592, 3.781], [1.478, 5.554, 10.346], [6.848, 4.71, 10.67], [5.904, 6.677, 8.055], [11.098, 4.611, 8.24], [1.074, 9.528, 8.976], [4.876, 2.549, 10.044], [10.342, 8.809, 10.68], [2.936, 10.371, 7.889]], "Si": [[6.241, 5.069, 0.953], [4.909, 2.447, 0.515], [10.983, 4.682, 2.593], [2.751, 9.258, 1.087], [4.345, 6.592, 8.432], [1.611, 2.218, 3.585], [5.595, 10.26, 5.56], [10.044, 9.495, 3.077], [6.481, 1.392, 6.726], [10.541, 0.712, 7.955], [10.078, 3.544, 9.025], [9.109, 7.824, 6.969], [4.03, 6.811, 0.272], [10.627, 9.228, 9.151], [4.565, 8.617, 3.366], [11.089, 7.077, 4.562], [10.371, 0.908, 4.935], [4.716, 6.165, 5.005], [1.09, 4.319, 9.399], [7.193, 9.918, 3.085]]}}, "run_times": ["melt and quench on the learned potential PET-MAD-S 1.6 (with VASP's single points, to correct its pressure), 6 runs (98 to 103 atoms): 3,128 to 3,528 s each on 4 vCPUs (Intel Xeon).", "r²SCAN+rVV10 relaxation in VASP, 6 runs (98 to 103 atoms): 296 to 1,274 s each on 16 vCPUs (AMD EPYC).", "r²SCAN response to a field in VASP, 4 runs (98 to 103 atoms): 672 to 1,428 s each on 16 vCPUs (AMD EPYC, Intel Xeon).", "r²SCAN+rVV10 force constants in VASP, 4 runs (98 to 103 atoms): 378 to 733 s each on 16 vCPUs (AMD EPYC, Intel Xeon).", "r²SCAN+rVV10 elastic constants in VASP, 6 runs (98 to 103 atoms): 547 to 919 s each on 16 vCPUs (AMD EPYC, Intel Xeon).", "HSE06 levels in VASP, 4 runs (98 to 103 atoms): 115 to 235 s each on 16 vCPUs (AMD EPYC, Intel Xeon).", "r²SCAN optical spectrum in VASP, 4 runs (98 to 103 atoms): 503 to 720 s each on 16 vCPUs (AMD EPYC, Intel Xeon).", "r²SCAN response to a field in VASP (again, by damped steps, as the Born charges had missed their sum rule), 3 runs (98 to 103 atoms): 1,131 to 2,804 s each on 16 vCPUs (AMD EPYC)."]}